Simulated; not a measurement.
{"formula": "InF3", "space_group": "R-3c", "property": "relaxed structure and ground state", "method": {"name": "r²SCAN", "program": "VASP 6.6.1", "in_general": "The crystal is relaxed with density functional theory in VASP, a plane-wave PAW code, using r²SCAN, a meta-GGA functional, with spin. DFT starts from a learned potential's guess (PET-MAD or PET-OMat) where that lies near the starting structure, and from the starting structure too where the guess goes far. A few collinear magnetic orders are tried wherever a moment survives, and the relaxation keeps the starting symmetry unless such an order lowers it. All this is at 0 K, for perfectly ordered crystals, without zero-point energy, spin–orbit coupling, a Hubbard U or long-range dispersion forces. VASP gives the energies, forces and stresses, and our own optimiser moves the atoms and the cell, with the stress corrected for the finite cutoff."}, "structure": {"cell": {"a": 5.291, "c": 14.607}, "sites": [["In", "6b", 0, 0, 0], ["F", "18e", 0.3661, 0, 0.25]], "relaxed_in": "r²SCAN", "starting_structure": "a measured one from the Crystallography Open Database", "before_relaxation": {"space_group": "R-3c", "cell": {"a": 5.41, "c": 14.377}, "sites": [["In", "6b", 0, 0, 0], ["F", "18e", 0.3916, 0, 0.25]]}}, "values": {"volume_Å3_per_atom": 14.75, "density_g_per_cm3": 4.83, "formation_energy_eV_per_atom": -2.812, "cohesive_energy_eV_per_atom": 4.04, "band_gap_eV": 5.12, "least_direct_gap_eV": 5.17, "magnetic_order": "none"}, "measured": ["Measured at an unlisted temperature: a = 5.410 Å and c = 14.377 Å (Hoppe and Kissel, Journal of Fluorine Chemistry 24, 327, 1984; COD 1535574). The relaxed volume is 2.8% smaller. In the measured cell, the relaxed fractional coordinates put every atom within 0.14 Å of its measured place."], "notes_on_the_results": {"notes": ["Relaxed InF₃: space group R-3c, 8 atoms in the primitive cell, 14.75 Å³ per atom, 4.83 g/cm³", "Neighbours: In has 6 F at 2.08 Å [InF₆ octahedron]. F has 2 In at 2.08 Å (140° apart). The shortest In–In distance is 3.91 Å.", "DFT ends in this structure both from the starting structure and from a learned potential's guess.", "Formation energy: −2.812 eV per atom, from tetragonal In (space group I4/mmm) and F₂ molecules.", "Cohesive energy: 4.04 eV per atom, from free atoms. The elements' own are In 2.40, F 0.84. These all leave out spin–orbit coupling, which usually lowers a free atom's energy more than a bound one's, and so would probably lower the crystal's cohesive energy by up to about 0.05 eV per atom.", "Magnetism: no moments survive from a start with parallel spins.", "Band gap (r²SCAN): 5.12 eV, indirect, from the zone-boundary point k = (0, 0.5, 1) to Γ. The least direct gap is 5.17 eV, at Γ. Here k is in the reciprocal axes of the conventional cell."]}, "run_times": {"this_calculation": ["VASP, r²SCAN single point, 3 runs (8 atoms): from 97 s (50 k-points, spin-polarised, light settings) to 3.1 min (196 k-points) on 4 vCPUs, summing to 6.8 min.", "The learned potential PET-OMat, finite-difference Hessian to precondition DFT's relaxation, 2 runs (8 atoms): 11 to 12 s each on 4 vCPUs (AMD EPYC).", "VASP, r²SCAN relaxation, 2 runs (8 atoms): 3.1 min (50 k-points, 3 steps) and 7.2 min (3×3×3 k-mesh, 6 steps) on 4 vCPUs.", "VASP, r²SCAN single point with band energies (8 atoms, 108 k-points, bands at 74 k-points): 4.8 min on 4 vCPUs (Intel Xeon).", "Together these used 89 vCPU-minutes."]}}